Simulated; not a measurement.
{"formula": "BaNi2Ga2", "space_group": "P2_1/c", "property": "electric field gradients and quadrupole couplings", "method": {"name": "r²SCAN", "program": "our DFT code", "known_error": "In our tests on 74 crystals, 83 quadrupole couplings of various elements lay typically 10% from the measured ones, and within 25% four times in five, though small ones can be far off."}, "notes": ["The gradients are for atoms at rest. Vzz is the tensor's principal value of largest size. A coupling is the size of eQVzz/h, for the isotope's tabulated quadrupole moment Q (Stone, IAEA, INDC(NDS)-0833, 2021). A site's number counts its element's sites in the structure's order."], "caution": "Some of these results are doubtful; see the notes after them.", "structure": {"cell": {"a": 8.108, "b": 6.438, "c": 7.719, "beta": 95.07}, "sites": [["Ba", "4e", 0.2349, 0.1068, 0.4933], ["Ni", "4e", 0.1527, 0.6741, 0.6698], ["Ni", "4e", 0.3686, 0.6037, 0.3913], ["Ga", "4e", 0.0722, 0.5757, 0.3689], ["Ga", "4e", 0.4432, 0.6489, 0.6877]], "relaxed_in": "r²SCAN", "starting_structure": "a calculated one from the Open Quantum Materials Database"}, "values": {"sites": {"Ba": {"Vzz_1e21_V_per_m2": -8.67, "asymmetry": 0.84, "isotope": "137Ba", "quadrupole_coupling_size_MHz": 49.5, "highest_NQR_line_MHz": 27.5}, "Ni1": {"Vzz_1e21_V_per_m2": 2.57, "asymmetry": 0.75, "isotope": "61Ni", "quadrupole_coupling_size_MHz": 10.1, "highest_NQR_line_MHz": 5.49}, "Ni2": {"Vzz_1e21_V_per_m2": 0.79, "asymmetry": 0.39, "isotope": "61Ni", "quadrupole_coupling_size_MHz": 3.1, "highest_NQR_line_MHz": 1.59}, "Ga1": {"Vzz_1e21_V_per_m2": 8.03, "asymmetry": 0.71, "Vzz_axis": "at 78° to its shortest bond (to Ni)", "isotope": "69Ga", "quadrupole_coupling_size_MHz": 33.2, "highest_NQR_line_MHz": 17.9}, "Ga2": {"Vzz_1e21_V_per_m2": 11.6, "asymmetry": 0.65, "Vzz_axis": "at 76° to its shortest bond (to Ni)", "isotope": "69Ga", "quadrupole_coupling_size_MHz": 47.9, "highest_NQR_line_MHz": 25.6}}}, "ground_state": {"method": "r²SCAN", "program": "our DFT code", "energy_above_hull_meV_per_atom": 24, "magnetic_order": "none"}, "notes_on_the_results": {"notes": ["By Löwdin's projections, Ga1's p orbital along the axis of Vzz holds 0.72 electrons, and the two across it 0.83 each on average; Ga2's p orbital along the axis of Vzz holds 0.66 electrons, and the two across it 0.83 each on average. These counts move charge from anions to cations, so they compare only between sites with like neighbours, and to about 0.03 electron. In our tests an imbalance of under 0.2 electron followed the gradient poorly.", "The gradient at Ni1 and Ni2 is less sure than the known error says. In our repeats of gradients over 0.3 × 10²¹ V/m² that passed our other checks, our DFT code's and VASP's sizes differed by over a quarter at 17 of 48 sites of Ni and 12 of 44 of Ir, against 4% of all others.", "At Ba, Ni1 and Ni2, a coarser mesh of k-points may change the gradient by up to a quarter, or by 0.04 × 10²¹ V/m² where it is small.", "Where the asymmetry is near 1, Vzz's sign and axis say little."]}, "run_times": {"this_property": ["Our DFT code, r²SCAN single point with electric field gradients, 2 runs (20 atoms): 32 s (224 k-points) and 1.9 min (450 k-points) on 16 vCPUs.", "Our DFT code, r²SCAN single point (20 atoms, 224 k-points): 29 s on 16 vCPUs (AMD EPYC).", "Together these used 47 vCPU-minutes."]}}